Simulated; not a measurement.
{"formula": "Ge(SeO3)2", "space_group": "P2_1/c", "property": "point defect", "of": {"defect": "interstitial H"}, "method": {"name": "HSE06 supercell at one k-point, with the atoms held where r²SCAN left them after a search in PBEsol, and corrected for its size", "program": "VASP 6.6.1, with our DFT code for the band gap and the permittivities, and pydefect 0.10.1 for the correction", "known_error": "This sort of defect wasn't checked systematically, but donors' levels deeper than 0.1 eV were 0.3 eV from measured ones on average, and anion vacancies' 0.5 eV."}, "notes": ["Charges from +1 to −1 were calculated, in a supercell of 72 atoms whose images lie 10.1 Å apart. There, at one mean-value k-point, away from Γ, VASP relaxed ten defect structures with PBEsol, and then, with r²SCAN, the best at each charge that the defect held. A relaxation stops, often at its first step in the second functional, once it is predicted to gain under 4 meV more in the first or 8 meV in the second, and that gain is counted. One that runs out of steps may have up to 50 meV left. The size correction (after Kumagai and Oba) uses a static permittivity of 6.4 to 8.9 by axis.", "Only its likeliest places were calculated, so a lower one may have been missed. Only the nearest neighbours are listed, so longer bonds may be left out.", "The remaining notes are on the crystal's structure and ground state.", "The gap in r²SCAN is typically 20 to 30% too narrow, by our tests."], "caution": "Some of these results are doubtful; see the notes after them.", "structure": {"cell": {"a": 5.067, "b": 6.879, "c": 8.83, "beta": 124.1}, "sites": [["Ge", "2a", 0, 0, 0], ["Se", "4e", 0.3106, 0.1727, 0.7964], ["O", "4e", 0.1951, 0.0891, 0.242], ["O", "4e", 0.2882, 0.7128, 0.5872], ["O", "4e", 0.2839, 0.1604, 0.9828]], "relaxed_in": "r²SCAN", "starting_structure": "a calculated one from the Materials Project"}, "values": {"host_band_gap_eV": 5.83, "stable_charges": [1, 0, -1], "transition_levels": [{"charges": "+1/0", "above_valence_band_eV": 3.25, "below_conduction_band_eV": 2.57}, {"charges": "0/-1", "above_valence_band_eV": 4.24, "below_conduction_band_eV": 1.59}]}, "ground_state": {"method": "r²SCAN", "program": "our DFT code", "energy_above_hull_meV_per_atom": 0, "magnetic_order": "none"}, "notes_on_the_results": {"notes": ["VASP then ran HSE06 on four of the defect's structures and on the perfect cell, with the atoms held. Those are the states that were stable in r²SCAN or might become so, and the hybrid hasn't tested any other charge. The valence-band top is the perfect cell's highest level, moved by r²SCAN's step from its k-point to the true top, and the gap of 5.8 eV is HSE06's by our DFT code.", "As the Fermi level rises through the gap, the defect's charge goes from +1 to 0, then −1. (+1/0) lies 3.25 eV above the valence-band top and 2.57 eV below the conduction-band bottom. (0/−1) lies 4.24 eV above the valence-band top and 1.59 eV below the conduction-band bottom.", "Counting from the valence-band top, the study from r²SCAN's energies, in the same gap, has (+1/0) at 3.21 eV; (0/−1) at 4.20 eV.", "At a charge of +1, it has 1 O at 1.00 Å. At a charge of 0, with one unpaired electron and 66% of the atoms' spin on one Se, it has 1 O at 0.97 Å. At a charge of −1, it has 1 O at 0.98 Å, and one O atom has moved 0.7 Å towards it.", "In r²SCAN the lowest state at a charge of −1 came from the proton's own structure, and lies 0.45 eV below the best from the other starting structures. From +1 to that state the H stays bonded to O, and one Se–O bond lengthens from 1.87 to 2.84 Å.", "HSE06 often makes so wide a gap too narrow, by a few tenths of an eV or, in the widest, by over 2 eV, so levels may lie further from one edge or both than is given, and one just inside the true gap may be missed."]}, "run_times": {"this_property": ["Our DFT code, r²SCAN single point (18 atoms, 40 k-points): 8 s on 4 vCPUs (AMD EPYC).", "Our DFT code, HSE06 single point with band energies (18 atoms, 24 k-points, bands at 5 k-points): 74 s on 16 vCPUs (AMD EPYC).", "Our DFT code, r²SCAN single point with band energies (18 atoms, 72 k-points, bands at 4 k-points): 12 s on 4 vCPUs (AMD EPYC).", "Our DFT code, r²SCAN DFPT Γ-point phonons, permittivity and Born charges with their ground state (18 atoms, 40 k-points, further k-points of its own for the field's response): 30 s on 16 vCPUs (AMD EPYC).", "pydefect, finite-size charge corrections, 14 runs: 2 to 4 s each on 4 vCPUs, summing to 36 s.", "Its runs, timed or not, include those on the perfect crystal, and the semilocal search for the defect's structures."]}}